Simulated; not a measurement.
{"series": "A molecule breaks one of a surface atom's bonds (the proton's relay: none; the surface: Si(100)-(2×1), with one Cl on each dimer atom; the site: 1; the bond: to *SiCl (a dimer bond); the atom's end groups: Cl; the atom's bonds to the solid: 3)", "what_changes": "the etchant", "about": "These values are gathered from the members' own records, and the series may have further members that aren't given here. A pair of members is compared in the methods that have both. The methods disagree on it if two put it in opposite orders, each by more than any stated margin, and it's otherwise too close to tell if one is within that margin. Signs are counted likewise. A percentage is null where the mean size is within the margin. Agreement between methods doesn't show that they're right.", "quantities": [{"quantity": "the adsorption energy, in eV", "methods_and_checks": [{"for": ["Cl₂"], "about": "Plane-wave PAW DFT on slabs in the DFT code, with no zero-point terms. A learned potential proposed the structures, r²SCAN+rVV10 converged them, and any other method is a single point on those. Where 17 saddles from the same search were set against experiments, mostly for small molecules on silicon and metals, r²SCAN+rVV10's energy from the gas was off by 0.38 eV on average (70% of their mean size), and too low in 16. Against seven measured activation energies of eliminations from silanes, halodisilanes and germanes in the gas, r²SCAN+rVV10 with zero-point terms was off by 0.18 eV on average (8%), and missed our mark on the changes between like reactions (0.28 eV off, or about 100% of their mean size). On those molecules ωB97M-V (7%) and CCSD(T) (5%) met our marks. The highest step of one atom's removal didn't predict the measured activation energies of eight whole etches of Si and SiO₂, and missed our mark. Three of those, all by halogens or their atoms, had a stage for which no path to a stable product was found, and the other five were off by 0.8 eV on average (about 80%). RPBE has no dispersion term, so can put a state that dispersion binds, as it does a large adsorbed molecule, far too high. The methods' agreement is therefore also counted without it."}, {"for": ["HCl"], "about": "Plane-wave PAW DFT on slabs in the DFT code, with no zero-point terms. A learned potential proposed the structures, r²SCAN+rVV10 converged them, and any other method is a single point on those. Where 17 saddles from the same search were set against experiments, mostly for small molecules on silicon and metals, r²SCAN+rVV10's energy from the gas was off by 0.38 eV on average (70% of their mean size), and too low in 16. Against seven measured activation energies of eliminations from silanes, halodisilanes and germanes in the gas, r²SCAN+rVV10 with zero-point terms was off by 0.18 eV on average (8%), and missed our mark on the changes between like reactions (0.28 eV off, or about 100% of their mean size). On those molecules ωB97M-V (7%) and CCSD(T) (5%) met our marks. The highest step of one atom's removal didn't predict the measured activation energies of eight whole etches of Si and SiO₂, and missed our mark. Three of those, all by halogens or their atoms, had a stage for which no path to a stable product was found, and the other five were off by 0.8 eV on average (about 80%). RPBE has no dispersion term, so can put a state that dispersion binds, as it does a large adsorbed molecule, far too high. The methods' agreement is therefore also counted without it. A value “on a cluster” is a hybrid's on the slab, corrected to the named method on a cluster that is cut from it, and so isn't independent of that hybrid's."}], "members": [{"member": "Cl₂", "note": "Its own record lists a doubt. A search for the etchant's first reaction there has a record of its own.", "r²SCAN+rVV10": -0.18, "HSE06-D3(BJ)": -0.19, "rev-vdW-DF2": -0.16, "RPBE": 0.12, "ωB97M-V": -0.17}, {"member": "HCl", "note": "Its own record lists a doubt.", "r²SCAN+rVV10": -0.15, "CCSD(T) on a cluster": -0.15, "HSE06-D3(BJ)": -0.17, "rev-vdW-DF2": -0.14, "RPBE": 0.04, "ωB97M-V": -0.15}], "agreement": {"margin": 0.03, "all methods but RPBE and CCSD(T) on a cluster": {"on_each_member's_sign": {"agree": 2, "disagree": 0}, "on_each_pair's_order": {"agree": 0, "disagree": 0, "too_close_to_tell": 1}}, "all methods": {"on_each_member's_sign": {"agree": 0, "disagree": 2}, "on_each_pair's_order": {"agree": 0, "disagree": 0, "too_close_to_tell": 1}}, "HSE06-D3(BJ) against r²SCAN+rVV10": {"on_each_member's_sign": {"agree": 2, "disagree": 0}, "on_each_pair's_order": {"agree": 0, "disagree": 0, "too_close_to_tell": 1}, "mean_difference": -0.015, "mean_absolute_difference_as_percent_of_the_mean_size": 9.1, "mean_absolute_difference_in_changes_between_members_as_percent_of_their_mean_size": null}, "rev-vdW-DF2 against r²SCAN+rVV10": {"on_each_member's_sign": {"agree": 2, "disagree": 0}, "on_each_pair's_order": {"agree": 0, "disagree": 0, "too_close_to_tell": 1}, "mean_difference": 0.015, "mean_absolute_difference_as_percent_of_the_mean_size": 9.1, "mean_absolute_difference_in_changes_between_members_as_percent_of_their_mean_size": null}, "ωB97M-V against r²SCAN+rVV10": {"on_each_member's_sign": {"agree": 2, "disagree": 0}, "on_each_pair's_order": {"agree": 0, "disagree": 0, "too_close_to_tell": 1}, "mean_difference": 0.005, "mean_absolute_difference_as_percent_of_the_mean_size": 3.0, "mean_absolute_difference_in_changes_between_members_as_percent_of_their_mean_size": null}, "RPBE against r²SCAN+rVV10": {"on_each_member's_sign": {"agree": 0, "disagree": 2}, "on_each_pair's_order": {"agree": 0, "disagree": 0, "too_close_to_tell": 1}, "mean_difference": 0.245, "mean_absolute_difference_as_percent_of_the_mean_size": 148.5, "mean_absolute_difference_in_changes_between_members_as_percent_of_their_mean_size": null}}}, {"quantity": "the reaction energy, in eV", "methods_and_checks": [{"for": ["Cl₂"], "about": "Plane-wave PAW DFT on slabs in the DFT code, with no zero-point terms. A learned potential proposed the structures, r²SCAN+rVV10 converged them, and any other method is a single point on those. Where 17 saddles from the same search were set against experiments, mostly for small molecules on silicon and metals, r²SCAN+rVV10's energy from the gas was off by 0.38 eV on average (70% of their mean size), and too low in 16. Against seven measured activation energies of eliminations from silanes, halodisilanes and germanes in the gas, r²SCAN+rVV10 with zero-point terms was off by 0.18 eV on average (8%), and missed our mark on the changes between like reactions (0.28 eV off, or about 100% of their mean size). On those molecules ωB97M-V (7%) and CCSD(T) (5%) met our marks. The highest step of one atom's removal didn't predict the measured activation energies of eight whole etches of Si and SiO₂, and missed our mark. Three of those, all by halogens or their atoms, had a stage for which no path to a stable product was found, and the other five were off by 0.8 eV on average (about 80%). RPBE has no dispersion term, so can put a state that dispersion binds, as it does a large adsorbed molecule, far too high. The methods' agreement is therefore also counted without it."}, {"for": ["HCl"], "about": "Plane-wave PAW DFT on slabs in the DFT code, with no zero-point terms. A learned potential proposed the structures, r²SCAN+rVV10 converged them, and any other method is a single point on those. Where 17 saddles from the same search were set against experiments, mostly for small molecules on silicon and metals, r²SCAN+rVV10's energy from the gas was off by 0.38 eV on average (70% of their mean size), and too low in 16. Against seven measured activation energies of eliminations from silanes, halodisilanes and germanes in the gas, r²SCAN+rVV10 with zero-point terms was off by 0.18 eV on average (8%), and missed our mark on the changes between like reactions (0.28 eV off, or about 100% of their mean size). On those molecules ωB97M-V (7%) and CCSD(T) (5%) met our marks. The highest step of one atom's removal didn't predict the measured activation energies of eight whole etches of Si and SiO₂, and missed our mark. Three of those, all by halogens or their atoms, had a stage for which no path to a stable product was found, and the other five were off by 0.8 eV on average (about 80%). RPBE has no dispersion term, so can put a state that dispersion binds, as it does a large adsorbed molecule, far too high. The methods' agreement is therefore also counted without it. A value “on a cluster” is a hybrid's on the slab, corrected to the named method on a cluster that is cut from it, and so isn't independent of that hybrid's."}], "members": [{"member": "Cl₂", "note": "Its own record lists a doubt. A search for the etchant's first reaction there has a record of its own.", "r²SCAN+rVV10": -1.62, "HSE06-D3(BJ)": -1.54, "rev-vdW-DF2": -1.43, "RPBE": 0.04, "ωB97M-V": -1.82}, {"member": "HCl", "note": "Its own record lists a doubt. It's to the lowest product found. The path's own is -0.10 eV in r²SCAN+rVV10. ", "r²SCAN+rVV10": -0.37, "CCSD(T) on a cluster": -0.43, "HSE06-D3(BJ)": -0.35, "rev-vdW-DF2": -0.28, "RPBE": 0.66, "ωB97M-V": -0.53}], "agreement": {"margin": 0.03, "all methods but RPBE and CCSD(T) on a cluster": {"on_each_member's_sign": {"agree": 2, "disagree": 0}, "on_each_pair's_order": {"agree": 1, "disagree": 0}}, "all methods": {"on_each_member's_sign": {"agree": 0, "disagree": 2}, "on_each_pair's_order": {"agree": 1, "disagree": 0}}, "HSE06-D3(BJ) against r²SCAN+rVV10": {"on_each_member's_sign": {"agree": 2, "disagree": 0}, "on_each_pair's_order": {"agree": 1, "disagree": 0}, "mean_difference": 0.05, "mean_absolute_difference_as_percent_of_the_mean_size": 5.0, "mean_absolute_difference_in_changes_between_members_as_percent_of_their_mean_size": 4.8}, "rev-vdW-DF2 against r²SCAN+rVV10": {"on_each_member's_sign": {"agree": 2, "disagree": 0}, "on_each_pair's_order": {"agree": 1, "disagree": 0}, "mean_difference": 0.14, "mean_absolute_difference_as_percent_of_the_mean_size": 14.1, "mean_absolute_difference_in_changes_between_members_as_percent_of_their_mean_size": 8.0}, "ωB97M-V against r²SCAN+rVV10": {"on_each_member's_sign": {"agree": 2, "disagree": 0}, "on_each_pair's_order": {"agree": 1, "disagree": 0}, "mean_difference": -0.18, "mean_absolute_difference_as_percent_of_the_mean_size": 18.1, "mean_absolute_difference_in_changes_between_members_as_percent_of_their_mean_size": 3.2}, "RPBE against r²SCAN+rVV10": {"on_each_member's_sign": {"agree": 0, "disagree": 2}, "on_each_pair's_order": {"agree": 1, "disagree": 0}, "mean_difference": 1.35, "mean_absolute_difference_as_percent_of_the_mean_size": 135.2, "mean_absolute_difference_in_changes_between_members_as_percent_of_their_mean_size": 50.4}}}]}